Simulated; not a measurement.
{"formula": "TlClO4", "space_group": "Pnma", "property": "lattice thermal conductivity", "of": {"temperature_K": 600}, "method": {"name": "the phonons' Boltzmann equation with three-phonon, four-phonon and isotope scattering, and wave-like tunnelling between branches, on forces from r²SCAN", "program": "The DFT code, phono3py 4.13 and FourPhonon 1.3, with our own scripts for the force constants", "known_error": "In our tests near 300 K, some in PBEsol, crystals that were too anharmonic for this method or had imaginary modes came out at 0.3 to 4 times the measured value."}, "notes": ["The crystal is taken as perfectly ordered, and any mixing of its elements on one kind of site, as in a solid solution, would usually lower the conductivity, and greatly if their masses differ widely.", "An element's sites are numbered in the order in which the structure lists them.", "Wavevectors q are in the reciprocal axes of the conventional cell.", "The vibrations are calculated without spin–orbit coupling, which can shift them with such heavy atoms.", "The remaining notes are on the crystal's structure and ground state.", "The gap in r²SCAN is typically 20 to 30% too narrow, by our tests.", "With spin–orbit coupling a gap in r²SCAN is usually too narrow, so it needn't be nearer the real one than the gap without."], "caution": "Some of these results are doubtful; see the notes after them.", "values": {"conductivity_W_per_m_K": null}, "structure": {"cell": {"a": 9.28, "b": 5.77, "c": 7.476}, "sites": [["Tl", "4c", 0.1782, 0.25, 0.1673], ["Cl", "4c", 0.0723, 0.25, 0.6901], ["O", "4c", 0.192, 0.25, 0.5652], ["O", "4c", 0.4369, 0.25, 0.9041], ["O", "8d", 0.0822, 0.045, 0.8035]], "relaxed_in": "r²SCAN", "starting_structure": "a calculated one from the Materials Cloud three-dimensional crystals database, as copied in the data set Massive Atomic Diversity"}, "ground_state": {"method": "r²SCAN", "program": "dft", "energy_above_hull_meV_per_atom": 104, "magnetic_order": "none"}, "notes_on_the_results": {"notes": ["The conductivity isn't settled, since at 600 K the calculated widths of its phonons are on average 68.6% of their frequencies, counting none as over 100%, and we trust this perturbation theory only up to 8%. Without four-phonon scattering, whose calculated rates are unsure once they are so high, the mean width would be 18.9%. The fitted force constants give no imaginary phonon.", "The solution itself came to 2.69 W/(m K), as a mean over directions. That and the figures below may be far off, and count as no values. In our tests, crystals that were too anharmonic mostly came out at 0.4 to 0.9 times their measured conductivities, but CuI at 4 times. The force constants were fitted to the forces in 58 randomly displaced supercells, with Born charges found by perturbation theory with r²SCAN.", "By direction, the solution came to 2.97 W/(m K) along a, 2.46 along b and 2.64 along c.", "The heat capacity is 2.17 MJ/(m³ K). In displacements as large as classical thermal motion's, the cubic forces are 19% of the harmonic ones. The strongest bonds set that figure, which says little of a loosely held atom. Over all the modes, most of which carry little heat, the phonons' widths are on average 68.6% of their frequencies, and would be 18.9% without four-phonon scattering. Four-phonon collisions make 86% of the scattering of those that carry the heat.", "Half of the heat is carried by phonons below 20 cm⁻¹, and nine tenths below 609, in a spectrum that reaches 1172 and whose widest gap runs from 616 to 934. Half is carried by free paths of over 0.19 nm, in modes that hold 0.90% of the heat capacity. Half is carried by phonons that are faster than 0.91 km/s, and half by those that live longer than 0.32 ps. These medians follow whichever modes still carry the heat, so more scattering can raise them.", "By frequency, in steps of 100 cm⁻¹ from zero, the shares of the heat are 78, 1, 0, 0, 7, 0 and 9%, with 5% above 700. By branch, counted from the lowest at each wavevector, the first 6 carry 19, 20, 23, 1, 1 and 0%, and the other 66 together 36%.", "These are the 8 modes with the largest shares of the heat on this mesh of 245 wavevectors, each with its number of equivalent wavevectors, its frequency, speed and lifetime, and their joint share: branch 3 at q = (1/5, 0, 0), ×2, 17 cm⁻¹, 2.2 km/s, 0.99 ps, 7.7%; branch 3 at q = (0, 1/7, 0), ×2, 20 cm⁻¹, 2.3 km/s, 0.63 ps, 6.1%; branch 2 at q = (0, 0, 1/7), ×2, 7 cm⁻¹, 1.1 km/s, 2.7 ps, 4.2%; branch 1 at q = (1/5, 0, 0), ×2, 6 cm⁻¹, 0.90 km/s, 2.7 ps, 3.5%; branch 3 at q = (0, 0, 1/7), ×2, 15 cm⁻¹, 2.3 km/s, 0.48 ps, 3.3%; branch 2 at q = (1/5, 0, 0), ×2, 10 cm⁻¹, 1.3 km/s, 1.1 ps, 3.0%; branch 2 at q = (1/5, 0, 1/7), ×4, 13 cm⁻¹, 1.2 km/s, 0.57 ps, 2.4%; branch 3 at q = (1/5, 0, 1/7), ×4, 21 cm⁻¹, 1.9 km/s, 0.19 ps, 1.9%. The modes nearest Γ also stand for the longer waves that the mesh misses, so their shares, and those of the lowest frequencies, depend on the mesh. The four-phonon rates are sampled at random, so the lifetime and share of a mode that is scattered mostly that way can be far off.", "It would be 6% higher without four-phonon scattering, the same with one isotope of each element, and the same by relaxation times, which treat every collision as resisting the flow. Tunnelling between modes gives 100% of it, or 2.7 W/(m K), which is left out of the shares of the heat above. In grains of 100 nm, whose walls scatter every phonon, it is 2.69 W/(m K), or 100% as much. That includes 2.7 W/(m K) of tunnelling, which was calculated again with the walls' scattering added to the modes' widths. Of the heat in those grains, tunnelling aside, half is carried below 20 cm⁻¹ and nine tenths below 609, and the lowest three branches carry 62%. With tunnelling, the conductivity within such a grain is 2.97 W/(m K) along a, 2.46 along b and 2.64 along c. Tunnelling isn't calculated again for the mean values without four-phonon scattering and with one isotope of each element, but is held at 2.7 W/(m K).", "By the fitted force constants, the lowest optical mode at Γ is 28 cm⁻¹, with 93% of its kinetic energy on Tl; and the lowest mode of the waves that double the cell, at q = (0, 0, 1/2), is 14 cm⁻¹, moving the atoms mostly along b, with 65% of its kinetic energy on Tl, 25% on O (11% on O3) and 11% on Cl. Under 40 cm⁻¹ the fit can be off by tens of cm⁻¹, and can hide a weak instability. A mode can be low because its atoms are heavy, so these shares needn't show which atom is held most loosely.", "At 600 K its phonons are strongly damped. Heat then also shifts their frequencies, which is left out, and can change the value by a third or more. The widths and the four-phonon share may be too high, and the conductivity too low, since the crystal has stiff bonds, with phonons up to 1172 cm⁻¹, and where such bonds swing, as in a molecular ion, this method can overstate four-phonon scattering.", "A separate calculation of its harmonic spectrum, by frozen waves, found no imaginary mode at its own wavevectors.", "The remaining notes are on the crystal's structure and ground state.", "Learned potentials relaxed some other structures of this formula and put them higher, and DFT didn't calculate them, so one may still be lower."]}, "run_times": {"this_property": ["Drawing of randomly displaced supercells: 2 s on 4 vCPUs (AMD EPYC).", "r²SCAN single point, 62 runs: from 7 s (72 atoms, 3 k-points) to 34 s (120 atoms, 6 k-points) on 16 vCPUs (AMD EPYC), summing to 15 min.", "r²SCAN DFPT permittivity and Born charges with their ground state (24 atoms, 24 k-points, further k-points of its own for the field's response): 15 s on 16 vCPUs (AMD EPYC).", "phono3py and FourPhonon, phonon Boltzmann transport with three-phonon scattering and randomly sampled four-phonon processes, after a fit of force constants to given forces (24 atoms, 245 three-phonon q-points): 5.8 min on 16 vCPUs (AMD EPYC).", "Together these used 5.6 vCPU-hours."]}}